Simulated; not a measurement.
{"formula": "Mn2Ir5GaB2", "space_group": "P4/mbm", "property": "altermagnetism and spin splitting", "method": {"name": "r²SCAN", "program": "dft", "known_error": "Its classing of a given order agreed with a second analysis for all 137 antiferromagnets in our tests, so it is as sure as the calculated order and structure."}, "notes": ["The values leave out spin–orbit coupling.", "The remaining notes are on the crystal's structure and ground state.", "r²SCAN can give a metal moments that are too large, or that the real one lacks, and can choose the wrong order."], "structure": {"cell": {"a": 9.366, "c": 2.905}, "sites": [["Mn", "4g", 0.1768, 0.6768, 0], ["Ir", "2c", 0, 0.5, 0.5], ["Ir", "8j", 0.0713, 0.2141, 0.5], ["Ga", "2a", 0, 0, 0], ["B", "4g", 0.3736, 0.8736, 0]], "relaxed_in": "r²SCAN", "starting_structure": "a calculated one from the Alexandria database"}, "values": {"is_altermagnet": false, "largest_spin_moment_within_a_sphere_μB": 4.04, "best_other_order_less_best_altermagnet_meV_per_magnetic_atom": -63}, "ground_state": {"method": "r²SCAN", "program": "dft", "energy_above_hull_meV_per_atom": 0, "magnetic_order": "antiferromagnetic"}, "notes_on_the_results": {"notes": ["In the calculated order, spins are opposed in all of the Mn–Mn pairs at 2.91 Å. The real crystal's pattern can be another.", "It isn't an altermagnet, since a translation takes one spin's atoms to the other's, which makes the two spins' bands the same at every k-point. Of the orders that were searched, the best altermagnet lies 63 meV per Mn higher. That compares the best order of each sort on the structure and k-points of the search's rougher runs, and so leaves out what each gains by relaxing."]}}